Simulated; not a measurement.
{"formula": "MgInGaTe4", "space_group": "I-4", "property": "Seebeck coefficient against doping and temperature", "of": {"carriers": "holes"}, "method": {"name": "Boltzmann equation at a constant relaxation time, on HSE06's bands with spin–orbit coupling, as our own script fitted them to its levels and r²SCAN's", "program": "The DFT code and BoltzTraP2 26.3.1", "known_error": "In our only tests with gaps over 1 eV in r²SCAN, on three oxides and TiCoSb, whose gaps reach 2.2 eV, it fell short of all 14 measured coefficients, typically by a third."}, "notes": ["BoltzTraP2 interpolated the bands from 267 k-points that symmetry leaves distinct, and misses further points near the edges by about 1 meV.", "Each mass is that of one parabolic band with as many holes and the same conductivity or Seebeck coefficient.", "The values without an axis are for grains of all orientations side by side.", "While one sign of carrier conducts, the coefficient depends on how the relaxation time changes with energy, and not on its length. The second set of values has scattering in proportion to the density of states, which in doped crystals missed measurements by more, nearly always falling short, and sometimes had the wrong sign.", "The highest power factor is sought among the dopings of 10¹⁷ to 10²¹ per cm³ that give the coefficient the carriers' own sign, and leave the Fermi level within 0.5 eV of the gap.", "Doping only moves the Fermi level in the static crystal's bands, which is crude at 10²¹ per cm³. Phonon drag and polarons are left out, and whether the crystal can be so doped or so heated isn't calculated.", "The remaining notes are on the crystal's structure and ground state.", "The gap in r²SCAN+rVV10 is typically 20 to 30% too narrow, by our tests.", "With spin–orbit coupling a gap in r²SCAN+rVV10 is usually too narrow, so it needn't be nearer the real one than the gap without."], "caution": "Some of these results are doubtful; see the notes after them.", "structure": {"cell": {"a": 6.189, "c": 12.177}, "sites": [["Mg", "2a", 0, 0, 0], ["In", "2c", 0, 0.5, 0.25], ["Ga", "2b", 0, 0, 0.5], ["Te", "8g", 0.2128, 0.2621, 0.6313]], "relaxed_in": "r²SCAN+rVV10", "starting_structure": "a calculated one, made by putting other elements into a structure from the Materials Project or the Crystallography Open Database and relaxing it with the learned potential PET-OMat"}, "values": {"net_doping_per_cm3": [1e+18, 1e+19, 1e+20, 1e+21], "seebeck_coefficient_microvolt_per_K": {"300 K": [485, 290, 119, 36], "600 K": [581, 384, 197, 70], "900 K": [641, 443, 252, 100]}, "seebeck_coefficient_with_scattering_by_density_of_states_microvolt_per_K": {"300 K": [430, 238, 79, 12], "600 K": [521, 325, 142, 24], "900 K": [575, 377, 187, 40]}, "seebeck_coefficient_by_axis_microvolt_per_K": {"a": {"300 K": [484, 289, 118, 36], "600 K": [580, 383, 197, 70], "900 K": [640, 443, 251, 99]}, "c": {"300 K": [487, 292, 120, 35], "600 K": [582, 385, 198, 70], "900 K": [641, 444, 252, 102]}}, "conductivity_over_relaxation_time_1e18_per_ohm_m_s": {"300 K": [0.048, 0.47, 4.5, 36], "600 K": [0.044, 0.44, 4.3, 35], "900 K": [0.041, 0.41, 4.0, 33]}, "conductivity_over_relaxation_time_by_axis_1e18_per_ohm_m_s": {"a": {"300 K": [0.048, 0.48, 4.5, 36], "600 K": [0.044, 0.44, 4.3, 35], "900 K": [0.041, 0.41, 4.0, 33]}, "c": {"300 K": [0.047, 0.47, 4.5, 36], "600 K": [0.044, 0.44, 4.3, 35], "900 K": [0.041, 0.41, 4.0, 33]}}, "undoped_seebeck_coefficient_microvolt_per_K": {"900 K": -102}, "undoped_seebeck_coefficient_with_scattering_by_density_of_states_microvolt_per_K": {"900 K": -43}, "undoped_seebeck_coefficient_by_axis_microvolt_per_K": {"a": {"900 K": -211}, "c": {"900 K": 199}}, "undoped_conductivity_over_relaxation_time_1e18_per_ohm_m_s": {"900 K": 6.9e-05}, "undoped_conductivity_over_relaxation_time_by_axis_1e18_per_ohm_m_s": {"a": {"900 K": 7.6e-05}, "c": {"900 K": 5.5e-05}}, "undoped_carriers_of_each_sign_per_cm3": {"900 K": 800000000000000.0}, "fermi_level_below_the_valence_band_top_eV": {"300 K": [-0.08, -0.02, 0.07, 0.32], "600 K": [-0.22, -0.1, 0.04, 0.31], "900 K": [-0.38, -0.2, -0.01, 0.29]}, "conductivity_mass_in_electron_masses": {"300 K": [0.59, 0.59, 0.62, 0.78], "600 K": [0.64, 0.64, 0.66, 0.81], "900 K": [0.69, 0.69, 0.71, 0.85]}, "seebeck_mass_in_electron_masses": {"300 K": [0.94, 0.94, 0.96, 1.2], "600 K": [0.98, 0.99, 1.0, 1.2], "900 K": [1.0, 1.0, 1.1, 1.2]}, "highest_power_factor_over_relaxation_time_1e10_W_per_m_K2_s": {"300 K": 6.5, "600 K": 19, "900 K": 35}, "doping_at_that_power_factor_per_cm3": {"300 K": 8e+19, "600 K": 3e+20, "900 K": 6e+20}, "seebeck_coefficient_at_that_power_factor_microvolt_per_K": {"300 K": 131, "600 K": 122, "900 K": 129}, "gap_of_these_bands_eV": 1.86}, "ground_state": {"method": "r²SCAN+rVV10", "program": "dft", "energy_above_hull_meV_per_atom": 0, "magnetic_order": "none"}, "notes_on_the_results": {"notes": ["The bands are r²SCAN's, corrected by a fit to HSE06's own levels at 43 k-points. Near the edges the fit misses a point that is left out of it by about 2 meV, on average.", "The bands have a gap of 1.86 eV, against a gap of 1.50 eV in r²SCAN with spin–orbit coupling.", "Within 0.3 eV of their top, the valence bands have maxima at Γ (one valley, shared by 2 bands).", "The undoped values hang on the gap, and the coefficient above all on the assumption that electrons and holes have the same relaxation time. At 900 K they hold only for a perfect crystal, since a real one's defects can outnumber so few carriers. At 900 K the coefficient can be tens of μV/K off, since the sums count no state over 18 kT from the Fermi level. At 300 and 600 K the gap is too wide for the sums to give them."]}, "run_times": {"this_property": ["r²SCAN single point, 2 runs (7 atoms): 4 s (36 k-points) and 10 s (200 k-points) on 4 vCPUs (AMD EPYC 9R45).", "r²SCAN single point with band energies, 2 runs (7 atoms, 36 k-points): 13 s (bands at 62 k-points) and 16 s (bands at 27 k-points) on 4 vCPUs (AMD EPYC).", "r²SCAN+SOC single point with band energies, 5 runs (7 atoms, 36 k-points): from 13 s (bands at 15 k-points) to 53 s (bands at 104 k-points) on 16 vCPUs, summing to 2.2 min.", "r²SCAN+SOC single point with band energies (7 atoms, 36 k-points, bands at 5 k-points): 31 s on 4 vCPUs (Intel Xeon).", "Gaussian-process model of a hybrid's correction to the bands, 3 runs: 1 to 2 s each on 4 vCPUs (AMD EPYC), summing to 5 s.", "HSE06+SOC single point with band energies, 2 runs (7 atoms, 16 k-points, light settings): 3.2 min (bands at 21 k-points) and 3.7 min (bands at 17 k-points) on 16 vCPUs (Intel Xeon).", "BoltzTraP2, band interpolation and Boltzmann transport (7 atoms, 14 bands, 267 irreducible k-points): 15 s on 4 vCPUs (AMD EPYC).", "BoltzTraP2, band interpolation and search for valleys (7 atoms, 14 bands, 267 irreducible k-points): 11 s on 4 vCPUs (AMD EPYC).", "Together these used 2.5 vCPU-hours."]}}